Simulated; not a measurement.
{"conductor": "CuAl2 (θ phase)", "boundary": "(101)[010] symmetric tilt boundary", "disorientation_deg": 77, "guest": "Si in place of Al", "series": ["The resistance that guests add to the (101)[010] symmetric tilt boundary of CuAl2 (θ phase)", "The resistance that Si adds to conductors' grain boundaries"], "method": "Landauer transmission at zero bias between two semi-infinite perfect crystals, from plane-wave PAW DFT in our DFT code, in r²SCAN, PBEsol and LAK (the meta-GGA of Lebeda, Aschebrock and Kümmel), all on one structure. The junction's potential comes from a slab of 81 atoms, with about 15 Å or more of each crystal, k-points that span 38 Å or more, a Gaussian smearing of 0.1 eV and no search for lower electronic states. Each crystal's potential comes from a bulk run of its own. The plane waves fade out smoothly around 450 eV in r²SCAN, 360 eV in PBEsol and 570 eV in LAK. The conductance per area, G, is averaged over the electrons' energies at 300 K, with the atoms at rest, and is summed over 1,989 inequivalent k-points in r²SCAN, which the program refined. With G₁ and G₂ the perfect crystals' ballistic conductances, the specific resistance is 1/G − (1/G₁ + 1/G₂)/2, a formula that takes the arriving electrons' directions to be randomised. 1 fΩ m² is 10⁻¹⁵ Ω m². Those sizes and methods are of the cell with 4.34 guests per nm². The clean boundary has the same cutoffs, in its own repeat.", "structure_found_by": "The clean boundary is flat, ordered and at 0 K. 2,770 trials on interatomic potentials, ranked by the learned potential PET-MAD, proposed its forms, at the crystal's own composition. r²SCAN relaxed the best in a periodic bicrystal, whose boundaries are about 13 Å apart, and this is the lowest that ended soundly, or the simplest that ties with it. It was then set between two perfect crystals at r²SCAN's lattice, which were held at the offset of that bicrystal's grains, and r²SCAN relaxed the 21 Å between them again, in a slab with about 7 Å or more of each. At 1.08 guests per nm², a learned potential proposed the guest's sites, r²SCAN relaxed 5 of them, and the lowest sound one was taken. Each denser cell starts from that site in a smaller repeat, with no new search, so it needn't be the lowest form at its coverage, and whether it would form wasn't calculated. Every cell was relaxed as a bicrystal with guests at one of its two boundaries, whose grains could part and slide, and then between perfect crystals as the clean one was. The guests are an ordered array, and not a random one. The dilute guest had no moment over 0.1 μB, so no cell has spin.", "tests": "On 15 ordered grain boundaries in 11 conductors, 25 Å of each crystal in the slab changed the resistance by at most 0.5%. Relaxing a region about 10 Å thicker around each of those boundaries changed its resistance by at most 2%. As a second code, SIESTA with TBtrans repeated 200 of our smaller ordered boundaries in PBEsol, on the same structures and by the same formula. Of those, 95 had a guest, and 183 were drawn at random. It gave no result on 2 more. Our DFT code's whole resistance differed from SIESTA's by a median 1.3%, and by at most 20%. In seven null tests, in which the guest was the host's own atom in a shaken supercell, the resistance came within 1.5% of the clean boundary's, and our margin for a real change is twice that. Without the refined run, what the guests add in the main method moved by a median 0.2% of the clean boundary's resistance, and by at most 3%, in 51 cells of 19 cases. A null test at copper's coherent twin was then 3.6% off, so without that run the margin is 7% at a boundary that reflects under a tenth.", "lab_check": "We found no usable measurement of what a known amount of an impurity adds to a boundary's resistance. On elemental metals' clean boundaries this method missed its lab check, as in earlier studies, since real polycrystals resisted up to several times as much.", "the_dilute_site": {"about": "In r²SCAN, PBEsol and RPBE, on r²SCAN's structures, scaled to each method's lattice, at a fixed length and at 0 K. A negative energy favours the boundary over the guest's lowest such site in the bulk. In 20 tests, twice the area moved such an energy by about 0.04 eV on average (3 to 6% of the mean size), and by 0.2 eV at most. The lab check above isn't of these energies.", "sort": "in place of Al", "distance_from_the_boundary's_plane_A": 3.5, "segregation_energy_eV": {"r²SCAN": -0.06, "PBEsol": -0.03, "RPBE": -0.03}}, "by_coverage": [{"guests_per_nm2": 1.08, "guests'_spacing_along_their_rows_and_between_those_A": [9.8, 9.5], "doubts": ["Some of these results are doubtful; see the notes after them."], "results": {"r²SCAN": {"specific_resistance_fOhm_m2": 0.701, "conductance_per_fOhm_m2": 0.5795, "perfect_crystal's_ballistic_conductance_per_fOhm_m2": 0.976, "percent_of_channels_reflected": 40.6, "program's_estimate_of_the_k_sum's_error_in_the_conductance_percent": 0.7}, "PBEsol": {"specific_resistance_fOhm_m2": 0.666, "conductance_per_fOhm_m2": 0.6041, "perfect_crystal's_ballistic_conductance_per_fOhm_m2": 1.01, "percent_of_channels_reflected": 40.2, "program's_estimate_of_the_k_sum's_error_in_the_conductance_percent": 0.7}, "LAK": {"specific_resistance_fOhm_m2": 0.712, "conductance_per_fOhm_m2": 0.5693, "perfect_crystal's_ballistic_conductance_per_fOhm_m2": 0.957, "percent_of_channels_reflected": 40.5, "program's_estimate_of_the_k_sum's_error_in_the_conductance_percent": 0.7}}, "clean_boundary's_specific_resistance_fOhm_m2": {"r²SCAN": 0.669, "PBEsol": 0.637, "LAK": 0.677}, "added_resistance_fOhm_m2": {"r²SCAN": 0.033, "PBEsol": 0.029, "LAK": 0.035}, "added_as_percent_of_the_clean": {"r²SCAN": 5, "PBEsol": 5, "LAK": 5}, "agreement": "All 3 methods with a value have it raise the resistance, by 5%.", "in_r²SCAN": {"guest's_neighbours_within_1.25_times_its_shortest_bonds_A": {"Cu": [2.47, 2.49, 2.5, 2.51], "Al": [2.53, 2.78, 2.8]}, "widening_over_the_clean_boundary_A": -0.02, "grains'_slide_from_the_start_A": 0.02, "largest_change_in_a_distance_under_3.5_A_from_the_start_A": 0.02, "guest's_Bader_charge_e": "left out, as the program doubted its basins"}, "notes_on_the_results": {"doubts": ["In r²SCAN and PBEsol and LAK this cell or the clean one lacks the second, refined self-consistent run, so their difference is less sure."]}}, {"guests_per_nm2": 4.34, "guests'_spacing_along_their_rows_and_between_those_A": [4.9, 4.7], "doubts": ["Some of these results are doubtful; see the notes after them."], "results": {"r²SCAN": {"specific_resistance_fOhm_m2": 0.793, "conductance_per_fOhm_m2": 0.5503, "perfect_crystal's_ballistic_conductance_per_fOhm_m2": 0.977, "percent_of_channels_reflected": 43.7, "program's_estimate_of_the_k_sum's_error_in_the_conductance_percent": 0.7}, "PBEsol": {"specific_resistance_fOhm_m2": 0.745, "conductance_per_fOhm_m2": 0.5772, "perfect_crystal's_ballistic_conductance_per_fOhm_m2": 1.01, "percent_of_channels_reflected": 43.0, "program's_estimate_of_the_k_sum's_error_in_the_conductance_percent": 0.7}, "LAK": {"specific_resistance_fOhm_m2": 0.812, "conductance_per_fOhm_m2": 0.5387, "perfect_crystal's_ballistic_conductance_per_fOhm_m2": 0.957, "percent_of_channels_reflected": 43.7, "program's_estimate_of_the_k_sum's_error_in_the_conductance_percent": 0.6}}, "clean_boundary's_specific_resistance_fOhm_m2": {"r²SCAN": 0.669, "PBEsol": 0.637, "LAK": 0.677}, "added_resistance_fOhm_m2": {"r²SCAN": 0.125, "PBEsol": 0.107, "LAK": 0.135}, "added_as_percent_of_the_clean": {"r²SCAN": 19, "PBEsol": 17, "LAK": 20}, "agreement": "All 3 methods with a value have it raise the resistance, by 17% to 20%.", "in_r²SCAN": {"guest's_neighbours_within_1.25_times_its_shortest_bonds_A": {"Cu": [2.45, 2.48, 2.5, 2.56], "Al": [2.55, 2.79, 2.86]}, "widening_over_the_clean_boundary_A": -0.1, "grains'_slide_from_the_start_A": 0.07, "largest_change_in_a_distance_under_3.5_A_from_the_start_A": 0.12, "guest's_Bader_charge_e": -0.67}, "notes_on_the_results": {"doubts": ["In r²SCAN and PBEsol and LAK this cell or the clean one lacks the second, refined self-consistent run, so their difference is less sure."]}}], "the_boundary": {"about": "In r²SCAN, for the clean boundary in the periodic bicrystal. A bond joins unlike atoms within 3.2 Å. An atom is disturbed if its neighbours lie, as a root mean square, over a tenth of the shortest bond from their places in either grain. So small an energy is sensitive to the k-points. ", "lattice_constants_A": [6.001, 6.001, 4.8], "energy_J_m2": 0.232, "excess_volume_A3_per_A2": 0.16, "repeat's_area_A2": 23.1, "the_boundary's_plane_is": "a mirror", "disturbed_atoms_per_nm2": 13.0, "net_bonds_missing_per_nm2": 0.0, "shortest_distances_A": {"bicrystal": {"Al–Al": 2.66, "Al–Cu": 2.4, "Cu–Cu": 2.41}, "bulk": {"Al–Al": 2.7, "Al–Cu": 2.56, "Cu–Cu": 2.4}}}, "structure_at_4.34_guests_per_nm2": {"guest's_place_among_the_atoms_between_counted_from_0": 11, "repeat_in_the_plane_A": [[3.0007, 3.8423, 0.0], [-3.0007, 3.8423, 0.0]], "lower_crystal": {"fills_the_heights_below_A": 2.906, "vectors_A": [[3.0007, 3.8423, 0.0], [-3.0007, 3.8423, 0.0], [0.0, 2.9978, 3.7484]], "atoms_A": [["Cu", 3.007, 5.414, 3.843], ["Cu", 3.007, 6.913, 5.717], ["Al", 6.963, 3.918, 3.503], ["Al", 2.051, 4.566, 6.057], ["Al", 3.962, 3.067, 4.183], ["Al", 5.052, 5.417, 5.377]]}, "atoms_between_A": [["Al", 0.961, 3.907, 3.49], ["Cu", 0.004, 1.563, 3.834], ["Al", -2.042, 3.059, 4.185], ["Al", -0.948, 5.397, 5.364], ["Cu", 0.012, 3.06, 5.703], ["Al", 2.073, 4.544, 6.051], ["Al", -2.001, 3.061, 7.261], ["Cu", 0.018, 4.556, 7.591], ["Al", 1.013, 2.231, 7.866], ["Al", 2.103, 4.572, 9.03], ["Cu", 0.053, 6.054, 9.469], ["Si", -0.935, 3.777, 9.74], ["Al", 0.88, 2.323, 10.787], ["Cu", -2.87, 3.824, 11.237], ["Al", 1.017, 5.254, 11.707], ["Al", 2.064, 2.907, 13.18], ["Cu", 0.048, 1.52, 13.191], ["Al", -0.996, 3.77, 13.31], ["Al", 1.021, 5.271, 14.78], ["Cu", -2.905, 3.817, 15.155], ["Al", 0.972, 2.291, 15.555], ["Al", -0.902, 3.798, 16.697], ["Cu", 0.067, 6.131, 17.012], ["Al", 2.113, 4.64, 17.369], ["Al", 1.025, 2.288, 18.559], ["Cu", 0.071, 4.638, 18.893], ["Al", -1.971, 3.137, 19.236], ["Al", 2.115, 4.629, 20.425], ["Cu", 0.068, 3.137, 20.764], ["Al", -0.897, 5.483, 21.1], ["Al", -1.987, 3.141, 22.282], ["Cu", 0.056, 1.64, 22.639], ["Al", 1.016, 3.982, 22.976]], "upper_crystal": {"fills_the_heights_above_A": 23.564, "vectors_A": [[-3.0007, -3.8423, 0.0], [3.0007, -3.8423, 0.0], [0.0, -2.9978, 3.7484]], "atoms_A": [["Cu", 6.054, 3.138, 20.753], ["Cu", 6.054, 1.64, 22.627], ["Al", 2.098, 4.634, 20.412], ["Al", 7.01, 3.986, 22.967], ["Al", 5.099, 5.485, 21.093], ["Al", 4.009, 3.135, 22.287]]}}, "run_times": ["r²SCAN relaxation between two leads, in our DFT code (57 atoms): 10 s on one H200.", "r²SCAN relaxation of a bicrystal and its third vector, in our DFT code (168 atoms): 50 s on 32 vCPUs (AMD EPYC).", "r²SCAN relaxation of a bicrystal and its third vector, in our DFT code (168 atoms): 11 s on one H200.", "r²SCAN relaxation between two leads, in our DFT code, 2 runs (57 to 228 atoms): 44 to 313 s each on 32 vCPUs (AMD EPYC, Intel Xeon).", "r²SCAN transmission in our DFT code (324 atoms): 415 s on one H100.", "PBEsol transmission in our DFT code (324 atoms): 350 s on one H100.", "LAK transmission in our DFT code (324 atoms): 553 s on one H100.", "r²SCAN transmission in our DFT code, 2 runs (81 atoms): 619 to 820 s each on 32 vCPUs (AMD EPYC, Intel Xeon).", "PBEsol transmission in our DFT code, 2 runs (81 atoms): 1,480 to 2,052 s each on 32 vCPUs (Intel Xeon).", "LAK transmission in our DFT code, 2 runs (81 atoms): 1,171 to 2,516 s each on 32 vCPUs (AMD EPYC, Intel Xeon).", "r²SCAN relaxation of a bicrystal and its third vector, in our DFT code, 2 runs (42 atoms): 17 to 38 s each on 16 vCPUs (AMD EPYC)."]}